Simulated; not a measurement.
{"formula": "ScVO3", "space_group": "Pnma", "property": "altermagnetism and spin splitting", "method": {"name": "r²SCAN+U (U = 1 eV on V)", "program": "dft", "known_error": "Its classing of a given order agreed with a second analysis for all 137 antiferromagnets in our tests, and r²SCAN overstated the largest splitting by 40% in the one metal that we set against photoemission (Yang et al., arXiv:2405.12575)."}, "notes": ["A mean splitting is over a k-mesh with points where symmetry allows no splitting, which in our tests made it typically 5% too low, and can hide most of a small one.", "The search can miss an order that alternates from cell to cell, which would be no altermagnet. In our tests on 166 altermagnets that such a search had put below all other sorts of order, a missed one cut that lead by over 25% in a quarter of them, and lay below the altermagnet in two.", "The remaining notes are on the crystal's structure and ground state.", "In our tests on oxides, the gap in r²SCAN with a U missed measured ones by 0.5 eV on average, and was about as often too wide as too narrow.", "r²SCAN+U can choose the wrong magnetic order, or give one to a crystal that really has none."], "values": {"is_altermagnet": true, "largest_spin_moment_within_a_sphere_μB": 1.51, "wave_type": "d", "mean_splitting_in_the_top_1_eV_of_filled_states_eV": 0.003, "mean_splitting_in_the_bottom_1_eV_of_empty_states_eV": 0.005, "largest_splitting_in_those_filled_states_eV": 0.015, "is_clearly_below_other_sorts_of_order": false, "best_other_order_less_best_altermagnet_meV_per_magnetic_atom": 0.3}, "structure": {"cell": {"a": 5.336, "b": 7.692, "c": 5.035}, "sites": [["Sc", "4c", 0.0662, 0.25, 0.4787], ["V", "4a", 0, 0, 0], ["O", "4c", 0.43, 0.25, 0.6444], ["O", "8d", 0.1946, 0.5746, 0.6868]], "relaxed_in": "r²SCAN+U (U = 1 eV on V)", "starting_structure": "a calculated one from the Materials Project"}, "ground_state": {"method": "r²SCAN+U", "program": "dft", "energy_above_hull_meV_per_atom": 35, "magnetic_order": "antiferromagnetic"}, "notes_on_the_results": {"notes": ["In the calculated order, spins are parallel out to 3.67 Å, and opposed in all of the V–V pairs at 3.85 Å and in none at 5.04 Å. The real crystal's pattern can be another.", "It is an altermagnet, of d-wave type. No translation or inversion takes one spin's atoms to the other's, but a twofold screw rotation does. So the two spins' bands are split, with a sign that changes across two surfaces through Γ. Of the orders that were searched, the best that isn't an altermagnet lies within 0.5 meV per V of it, which is too close to rank. That compares the best order of each sort on the structure and k-points of the search's rougher runs, and so leaves out what each gains by relaxing.", "The splittings leave out spin–orbit coupling, and are between each band and the same band of the other spin at its k-point. The largest splitting found in the top 1 eV of the filled states is 0.015 eV, between −0.21 and −0.20 eV from the valence top, at a point near k = (0.4, 0.25, 0). Bands are paired in order of energy, which understates a splitting where they cross. Here k is in the reciprocal axes of the conventional cell."]}}